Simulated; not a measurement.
{"formula": "Sr3Zn7Al2", "space_group": "R-3m", "property": "Bader charges", "method": {"name": "r²SCAN, with Bader's analysis of the density", "program": "our DFT code", "known_error": "In our tests on over 100 crystals, our DFT code's and VASP's mean charges of an element differed by 0.01 e in the median, and by about 0.3 e at most, in perchlorates, where our DFT code's match a calculation with all the electrons."}, "notes": ["Sites are numbered by element in the order of the structure's list, and are given only where an element's atoms differ by 0.05 e or more.", "A Bader charge is not an oxidation state: in a salt it's usually smaller, and in an alloy it also counts how the atoms share the space.", "Our own script averages the atoms' charges, and gives any maximum of the density on a bond between two like atoms of a non-metal or metalloid to those atoms.", "Electrons between the atoms, as in an electride, count as an atom's unless the density has a maximum there."], "structure": {"cell": {"a": 5.694, "c": 26.295}, "sites": [["Sr", "3a", 0, 0, 0], ["Sr", "6c", 0, 0, 0.1433], ["Zn", "3b", 0, 0, 0.5], ["Zn", "18h", 0.166, 0.834, 0.253], ["Al", "6c", 0, 0, 0.3341]], "relaxed_in": "r²SCAN", "starting_structure": "a calculated one from the Alexandria database"}, "values": {"mean_charges_e": {"Sr": 1.26, "Zn": -0.65, "Al": 0.37}, "charges_of_unlike_sites_e": {"Zn1": -0.51, "Zn2": -0.67}, "mean_basin_volumes_Å3": {"Sr": 19.4, "Zn": 22.1, "Al": 16.8}}, "ground_state": {"method": "r²SCAN", "program": "our DFT code", "energy_above_hull_meV_per_atom": 83, "magnetic_order": "none"}, "run_times": {"this_property": ["Our DFT code, r²SCAN single point with Bader charges (12 atoms, 392 k-points): 31 s on 4 vCPUs (AMD EPYC)."]}}